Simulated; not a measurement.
{"formula": "Cs3KHg2H8", "space_group": "P-3m1", "property": "spin–orbit splittings at the band edges", "method": {"name": "r²SCAN with spin–orbit coupling", "program": "dft", "known_error": "In our tests on 11 semiconductors with no atom heavier than tellurium, r²SCAN's split-off energies were typically 5% under the measured ones (in Carrier and Wei, arXiv:cond-mat/0403409), while its gaps are usually too narrow, and its spin splittings have had only one test against measurement (Sakano et al., arXiv:1205.3005)."}, "notes": ["The bands, and so the gap, were made self-consistent with spin–orbit coupling, with no atom moved.", "The crystal has an inversion, which with time reversal keeps every level twofold, so no band's spins are split.", "The remaining notes are on the crystal's structure and ground state.", "The gap in r²SCAN is typically 20 to 30% too narrow, by our tests."], "caution": "Some of these results are doubtful; see the notes after them.", "structure": {"cell": {"a": 6.518, "c": 8.659}, "sites": [["Cs", "1a", 0, 0, 0], ["Cs", "2d", "1/3", "2/3", 0.3171], ["K", "1b", 0, 0, 0.5], ["Hg", "2d", "1/3", "2/3", 0.7693], ["H", "2d", "1/3", "2/3", 0.9703], ["H", "6i", 0.185, 0.815, 0.6859]], "relaxed_in": "r²SCAN", "starting_structure": "a calculated one from the Alexandria database"}, "values": {"r²SCAN_gap_without_the_coupling_eV": 3.69, "r²SCAN_gap_with_the_coupling_eV": 3.66, "valence_top_at": "Γ", "conduction_bottom_at": "Γ", "valence_spin_splitting_meV": 0, "valence_spin_splitting_coefficient_α_eV_Å": 0, "conduction_spin_splitting_meV": 0, "conduction_spin_splitting_coefficient_α_eV_Å": 0}, "ground_state": {"method": "r²SCAN", "program": "dft", "energy_above_hull_meV_per_atom": 20, "magnetic_order": "none"}, "notes_on_the_results": {"notes": ["Without the coupling, the valence edge at Γ has three levels within 351 meV. With it, the second pair of levels there lies 274 meV lower than the first, and the third 434 meV lower. The closest fit to one threefold level has a split-off energy of 194 meV. That doesn't count as a value, since levels so far apart may be unrelated, and fit by chance.", "Without the coupling, the conduction edge isn't a threefold level that lies clear of the other bands, so it gets no split-off energy."]}, "run_times": {"this_property": ["r²SCAN+SOC single point with band energies (14 atoms, 36 k-points, with a search for the band edges over many further k-points): 11 s on 16 vCPUs (AMD EPYC)."]}}